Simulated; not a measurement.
{"formula": "C7H8Br2", "space_group": "P-1", "property": "band gap", "method": {"name": "HSE06, without phonons or spin–orbit coupling, but for the values that name the coupling", "program": "dft", "known_error": ""}, "notes": ["Coordinates of k are in the reciprocal axes of the conventional cell."], "values": {"band_gap_eV": 2.7, "gap_type": "indirect", "valence_top_at": "zone-boundary point k = (0.5, 0, 0.5)", "conduction_bottom_at": "zone-boundary point k = (0, 0, 0.5)", "least_direct_gap_eV": 2.82, "least_direct_gap_at": "zone-boundary point k = (0.5, 0, 0.5)", "band_gap_with_spin_orbit_eV": 2.69}, "structure": {"cell": {"a": 5.247, "b": 11.565, "c": 13.69, "alpha": 78.48, "beta": 80.6, "gamma": 84.17}, "sites": [["C", "2i", 0.0153, 0.2631, 0.1879], ["C", "2i", 0.0248, 0.7533, 0.1339], ["C", "2i", 0.0454, 0.032, 0.2955], ["C", "2i", 0.0387, 0.6543, 0.3055], ["C", "2i", 0.1069, 0.9389, 0.7818], ["C", "2i", 0.126, 0.7403, 0.2235], ["C", "2i", 0.1209, 0.8231, 0.8354], ["C", "2i", 0.1501, 0.4206, 0.7008], ["C", "2i", 0.1628, 0.3209, 0.8735], ["C", "2i", 0.1679, 0.2353, 0.2645], ["C", "2i", 0.182, 0.118, 0.3183], ["C", "2i", 0.246, 0.5133, 0.6132], ["C", "2i", 0.2481, 0.4071, 0.7915], ["C", "2i", 0.3118, 0.3269, 0.2912], ["H", "2i", 0.0008, 0.3531, 0.146], ["H", "2i", 0.0574, 0.9425, 0.3382], ["H", "2i", 0.0876, 0.8218, 0.0707], ["H", "2i", 0.1201, 0.6442, 0.375], ["H", "2i", 0.1645, 0.5081, 0.546], ["H", "2i", 0.1962, 0.6022, 0.6298], ["H", "2i", 0.2172, 1.0051, 0.7985], ["H", "2i", 0.2428, 0.7991, 0.8942], ["H", "2i", 0.2461, 0.3095, 0.9426], ["H", "2i", 0.2735, 0.7967, 0.2295], ["H", "2i", 0.2557, 0.4152, 0.2521], ["H", "2i", 0.3057, 0.094, 0.3765], ["H", "2i", 0.276, 0.3251, 0.3725], ["H", "2i", 0.3951, 0.4635, 0.7978], ["H", "2i", 0.4569, 0.5036, 0.5953], ["H", "2i", 0.5207, 0.3096, 0.2712], ["Br", "2i", 0.2483, 0.8547, 0.5333], ["Br", "2i", 0.324, 0.5607, 0.0324], ["Br", "2i", 0.3295, 0.0317, 0.0585], ["Br", "2i", 0.4192, 0.2146, 0.5851]], "relaxed_in": "r²SCAN+rVV10", "starting_structure": "a measured one from the Crystallography Open Database"}, "ground_state": {"method": "r²SCAN+rVV10", "program": "dft", "energy_above_hull_meV_per_atom": 122, "band_gap_eV": 1.94, "magnetic_order": "none"}, "notes_on_the_results": {"notes": ["The gap with spin–orbit coupling is HSE06's, less the 0.01 eV that the coupling takes from the gap in r²SCAN on this structure.", "The remaining notes are on the crystal's structure and ground state.", "Its volume ends 6% smaller than in the measured structure from which it began. The calculation leaves out thermal and zero-point expansion."]}, "run_times": {"this_property": ["HSE06 single point with band energies (68 atoms, 8 k-points, bands at 4 k-points): 35 s on 32 vCPUs (Intel Xeon).", "r²SCAN single point, 2 runs (68 atoms): 10 s (16 k-points) and 18 s (56 k-points) on 16 vCPUs (AMD EPYC).", "r²SCAN single point with band energies, 4 runs (68 atoms, 16 k-points): from 13 s (bands at 15 k-points) to 24 s (bands at 57 k-points) on 16 vCPUs (AMD EPYC), summing to 71 s.", "r²SCAN+SOC single point with band energies (68 atoms, 16 k-points, with a search for the band edges over many further k-points): 37 s on 16 vCPUs (AMD EPYC).", "Together these used 55 vCPU-minutes.", "Of these, the runs added for a study of the band edges with spin–orbit coupling (methods run: r²SCAN, r²SCAN+SOC) used 36 vCPU-minutes.", "A calculation may also rest on runs that weren't added for it."]}}